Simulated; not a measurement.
{"material": "amorphous SiO₂/largely crystalline HfO₂ with an oxide layer of 75% Eu and 25% Rb", "family": "dipole layers between amorphous silica and largely crystalline hafnia", "design": {"dopant": "Rb", "codopant": "Eu", "share": 75}, "added_cations_1e14_per_cm2": {"Eu": 5.44, "Rb": 1.81}, "method": "Learned potentials made this structure. NEP89 quenched the two films, and PET-MAD relaxed them, and then, with every mass set to 25 u, melted the middle of the stack at 5000 K, held it at 3200 K for 4.5 ps, cooled it to 1400 K in 9 ps and then to 100 K, and relaxed it. r²SCAN in VASP at 420 eV (PAW, Γ point, dipole correction) then relaxed it for up to 12 steps, towards 0.12 eV/Å. Atoms tagged 0 stayed where the potentials put them, and those tagged 2 moved as one body. A threshold shift is the vacuum step of a blank, which is the same stack with a layer of HfO₂, less this stack's. The learned potential is poor for open 4f shells, so it melted Y in place of Eu, and only the DFT relaxation tells the two apart. There Eu is trivalent, with its 4f electrons held in the core, so their levels are left out of the gap. Our DFT code has no PAW file of Eu, Gd or Yb with 4f in the core, so VASP calculated these cells. The undoped ones are our DFT code's.", "check_against_measurements": "This method missed its check: for six elements, differences between mean shifts were 0.32 V off, where 0.25 was allowed and predicting no change gives 0.44. That supports a large change's direction, and not its size. The other quantities are unchecked. No measured shift was compared for Eu. No measured shift was compared for Rb.", "limits": "There is no silicon channel, gate metal or fixed charge, and the layer was put at the interface by hand. The potentials have no explicit long-range electrostatics. PET-MAD's energies favour large dipoles more than r²SCAN's do, so it probably exaggerates differences between layers. The slab's free faces can set its gap. The melt's height is fixed by an assumed volume for each oxide, which the added thickness mostly repeats.", "note": "This is one small glass. Its step scatters from glass to glass by 0.6 to 1.2 V, depending on the layer, so only the mean of many is a prediction. A state's shares are of its weight inside VASP's PAW spheres, and another division would give other shares.", "zero_of_the_shifts": "The blank only adds HfO₂ to HfO₂, which should shift nothing, yet its vacuum step lies 0.26 ± 0.05 V from that of the stack with no layer, for an unknown cause. So the zero of these shifts is unsure by about that much, and those from the blank were mostly more negative than the measured ones.", "threshold_shift_of_all_cells_V": {"mean": -0.809, "standard_error": 0.083, "cells": 127, "mean_from_the_stack_with_no_layer": -0.547}, "r2SCAN": {"vacuum_step_hafnia_less_silica_eV": 1.625, "slab_gap_eV": 2.945, "highest_filled_state_shares": {"Si": 0.0, "O": 0.94, "Hf": 0.06, "Eu": 0.0, "Rb": 0.0}, "lowest_empty_state_shares": {"Si": 0.41, "O": 0.57, "Hf": 0.0, "Eu": 0.0, "Rb": 0.02}, "threshold_shift_V": -2.586, "largest_force_left_eV_per_angstrom": 0.115, "dopants": {"Eu": {"effective_coordination_number": 5.07, "oxygen_bond_angstrom": 2.29, "share_of_its_oxygens_on_Si": 0.32, "share_of_its_oxygens_on_Hf": 0.72}, "Rb": {"effective_coordination_number": 6.47, "oxygen_bond_angstrom": 2.917, "share_of_its_oxygens_on_Si": 0.76, "share_of_its_oxygens_on_Hf": 0.24}}, "Si_O_Si_bridges": 44, "oxygens_on_one_Si": 8, "O_O_bonds": 0}, "structure_from_the_learned_potentials": {"cell_angstrom": [10.5, 10.5, 29.0], "elements": "Si O Si O O Si Si O Si O O O O Si O Si O O O O Si O Si O O Si Si Si O O O O Si O O Si O O O Si O O O Si O Si O O O O O O O Si Si O O O O O O O Si Si Si O Si O O Si O O Hf Hf Hf Hf Hf O O O Hf Hf O Hf Hf O O O O O O Hf O O O O O O Hf Hf O Hf O O O O O O Hf O O O Hf O Hf O Hf Hf O O O O O Hf O Hf O O O O O Hf Hf O Hf Hf O O O O O O O O O Eu Rb O Eu O Eu Rb O Eu Eu O O O Eu O O O", "tags": "111100101001000000000101111000010101001010100010101100110001111111110011222122222111221121121212111112121112121222121121221212121221122121112122111111111111111111", "positions_angstrom": [[6.978, 4.722, 8.995], [3.328, 1.716, 12.238], [9.268, 0.408, 14.287], [9.214, 0.073, 12.66], [0.617, 8.298, 5.664], [5.634, 7.336, 8.345], [6.648, 3.726, 11.12], [6.863, 6.361, 8.794], [9.143, 9.917, 11.168], [8.092, 10.269, 7.74], [0.619, 5.64, 5.8], [4.931, 7.994, 9.629], [3.835, 1.949, 5.174], [0.667, 4.243, 6.63], [4.625, 6.351, 7.519], [8.202, 0.136, 6.146], [4.425, 3.103, 7.415], [7.179, 9.641, 5.334], [0.771, 4.534, 8.228], [8.822, 2.155, 8.375], [4.677, 1.736, 8.254], [5.665, 4.202, 9.816], [8.435, 2.931, 7.008], [2.402, 8.862, 9.456], [6.541, 4.724, 12.382], [2.243, 6.362, 11.754], [3.264, 1.102, 10.77], [1.352, 7.004, 6.26], [7.817, 1.752, 6.023], [5.42, 7.312, 5.172], [9.778, 3.491, 6.308], [10.495, 9.816, 10.281], [3.579, 0.453, 5.817], [8.556, 4.15, 14.053], [2.006, 3.444, 6.197], [3.684, 8.644, 10.438], [9.753, 10.49, 5.666], [1.272, 7.04, 7.893], [3.222, 7.706, 11.653], [5.799, 8.831, 5.739], [4.062, 10.14, 10.984], [2.869, 7.014, 5.711], [9.256, 10.252, 17.507], [7.788, 0.97, 8.789], [6.238, 1.427, 8.578], [0.658, 9.84, 6.162], [7.985, 4.217, 10.18], [2.009, 0.063, 5.607], [10.065, 6.374, 9.908], [0.725, 9.852, 7.771], [8.097, 0.274, 10.236], [0.054, 4.297, 15.748], [3.978, 0.544, 7.395], [3.627, 3.347, 6.02], [9.733, 6.933, 11.476], [1.884, 0.859, 9.926], [5.976, 8.555, 7.332], [4.214, 4.76, 5.421], [7.401, 4.099, 7.531], [0.739, 7.026, 12.1], [8.858, 8.321, 11.298], [4.071, 1.975, 9.702], [7.658, 5.355, 13.395], [0.94, 5.923, 9.1], [10.062, 3.574, 14.31], [2.871, 5.343, 12.749], [1.258, 9.998, 9.324], [8.753, 6.111, 12.433], [4.566, 9.791, 5.256], [4.319, 6.324, 5.916], [9.812, 1.94, 14.572], [2.108, 5.829, 10.181], [6.813, 4.427, 22.296], [9.4, 2.673, 23.394], [4.15, 9.676, 23.387], [9.35, 4.302, 17.566], [9.403, 9.673, 23.392], [8.254, 0.927, 23.82], [5.404, 6.174, 21.811], [2.682, 6.176, 22.007], [1.566, 4.426, 22.298], [7.528, 6.106, 19.415], [0.224, 8.618, 18.62], [0.31, 6.468, 19.514], [9.4, 6.172, 23.394], [5.444, 4.429, 23.771], [10.41, 10.073, 15.106], [3.86, 4.186, 19.802], [0.194, 7.928, 23.76], [6.793, 6.124, 14.519], [6.734, 4.47, 20.202], [1.567, 7.927, 22.291], [5.416, 7.644, 16.392], [8.252, 4.426, 23.822], [5.242, 6.437, 18.697], [0.193, 4.422, 23.768], [2.031, 10.435, 17.356], [3.617, 1.986, 18.616], [9.988, 8.44, 16.467], [7.487, 0.957, 17.245], [7.835, 8.11, 17.866], [6.816, 7.921, 22.292], [1.155, 7.524, 15.686], [2.68, 2.678, 22.01], [5.933, 10.067, 16.79], [9.313, 4.949, 19.45], [3.376, 5.032, 15.695], [0.155, 2.668, 21.812], [2.097, 2.859, 19.54], [7.934, 6.172, 22.0], [9.123, 7.392, 20.086], [5.401, 2.684, 21.811], [6.817, 0.926, 22.292], [2.679, 9.677, 21.999], [8.657, 9.203, 19.297], [5.443, 0.928, 23.759], [5.655, 8.475, 18.308], [2.01, 9.634, 19.145], [8.254, 7.919, 23.82], [8.544, 8.138, 15.219], [7.929, 2.678, 22.006], [3.003, 7.93, 23.817], [3.917, 9.044, 18.962], [4.15, 2.678, 23.397], [2.351, 6.176, 18.168], [1.564, 0.926, 22.293], [2.244, 2.095, 15.587], [3.003, 0.925, 23.818], [8.855, 2.42, 17.157], [0.152, 9.677, 21.807], [5.444, 7.927, 23.763], [6.652, 8.79, 15.232], [1.616, 5.763, 16.358], [3.003, 4.43, 23.828], [4.152, 6.177, 23.396], [3.498, 6.099, 19.802], [5.402, 9.672, 21.804], [4.774, 2.173, 14.632], [1.529, 4.79, 20.214], [1.62, 0.901, 20.119], [0.159, 6.172, 21.814], [7.507, 5.191, 17.527], [0.194, 0.921, 23.766], [7.926, 9.674, 22.01], [6.754, 8.057, 20.086], [0.516, 1.408, 16.636], [8.942, 7.706, 7.757], [7.282, 0.33, 19.208], [5.572, 5.531, 16.275], [6.529, 2.227, 11.59], [5.499, 2.81, 19.48], [2.549, 9.128, 14.069], [0.793, 3.159, 18.113], [5.484, 1.029, 13.052], [2.895, 3.416, 13.899], [1.927, 7.682, 20.228], [6.017, 2.326, 17.414], [5.606, 9.476, 13.767], [4.036, 1.319, 16.575], [0.762, 3.712, 13.311], [7.788, 0.315, 15.007], [10.292, 6.234, 17.473]]}, "structure_after_r2SCAN": {"cell_angstrom": [10.5, 10.5, 29.0], "elements": "Si O Si O O Si Si O Si O O O O Si O Si O O O O Si O Si O O Si Si Si O O O O Si O O Si O O O Si O O O Si O Si O O O O O O O Si Si O O O O O O O Si Si Si O Si O O Si O O Hf Hf Hf Hf Hf O O O Hf Hf O Hf Hf O O O O O O Hf O O O O O O Hf Hf O Hf O O O O O O Hf O O O Hf O Hf O Hf Hf O O O O O Hf O Hf O O O O O Hf Hf O Hf Hf O O O O O O O O O Eu Rb O Eu O Eu Rb O Eu Eu O O O Eu O O O", "tags": "111100101001000000000101111000010101001010100010101100110001111111110011222122222111221121121212111112121112121222121121221212121221122121112122111111111111111111", "positions_angstrom": [[6.974, 4.73, 8.983], [3.329, 1.659, 12.204], [9.191, 0.372, 14.122], [9.218, -0.004, 12.522], [0.617, 8.298, 5.664], [5.634, 7.336, 8.345], [6.635, 3.715, 11.075], [6.863, 6.361, 8.794], [9.13, 9.828, 11.072], [8.092, 10.269, 7.74], [0.619, 5.64, 5.8], [4.946, 7.958, 9.642], [3.835, 1.949, 5.174], [0.667, 4.243, 6.63], [4.625, 6.351, 7.519], [8.202, 0.136, 6.146], [4.425, 3.103, 7.415], [7.179, 9.641, 5.334], [0.771, 4.534, 8.228], [8.822, 2.155, 8.375], [4.677, 1.736, 8.254], [5.655, 4.187, 9.767], [8.435, 2.931, 7.008], [2.444, 8.842, 9.385], [6.45, 4.716, 12.322], [2.197, 6.41, 11.747], [3.279, 1.075, 10.747], [1.352, 7.004, 6.26], [7.817, 1.752, 6.023], [5.42, 7.312, 5.172], [9.778, 3.491, 6.308], [10.494, 9.694, 10.213], [3.579, 0.453, 5.817], [8.433, 4.142, 13.969], [2.006, 3.444, 6.197], [3.696, 8.64, 10.413], [9.753, 10.49, 5.666], [1.272, 7.04, 7.893], [3.164, 7.758, 11.635], [5.799, 8.831, 5.739], [4.11, 10.138, 10.875], [2.869, 7.014, 5.711], [9.08, 10.153, 17.265], [7.788, 0.97, 8.789], [6.238, 1.427, 8.578], [0.658, 9.84, 6.162], [7.98, 4.24, 10.167], [2.009, 0.063, 5.607], [10.048, 6.315, 9.862], [0.725, 9.852, 7.771], [8.089, 0.216, 10.186], [-0.006, 4.214, 15.527], [3.978, 0.544, 7.395], [3.627, 3.347, 6.02], [9.684, 6.89, 11.411], [1.873, 0.81, 9.94], [5.976, 8.555, 7.332], [4.214, 4.76, 5.421], [7.401, 4.099, 7.531], [0.678, 7.056, 12.034], [8.781, 8.247, 11.15], [4.029, 1.99, 9.671], [7.577, 5.372, 13.314], [0.95, 5.912, 9.098], [9.96, 3.538, 14.098], [2.806, 5.407, 12.76], [1.279, 9.957, 9.31], [8.697, 6.072, 12.35], [4.566, 9.791, 5.256], [4.319, 6.324, 5.916], [9.714, 1.912, 14.348], [2.116, 5.852, 10.174], [6.644, 4.392, 21.99], [9.231, 2.638, 23.089], [3.981, 9.641, 23.082], [9.235, 4.237, 17.321], [9.233, 9.638, 23.086], [8.084, 0.892, 23.514], [5.234, 6.139, 21.506], [2.513, 6.14, 21.701], [1.397, 4.391, 21.993], [7.419, 6.062, 19.153], [0.086, 8.549, 18.364], [0.173, 6.431, 19.245], [9.23, 6.137, 23.088], [5.275, 4.394, 23.465], [10.314, 10.04, 14.943], [3.72, 4.138, 19.521], [0.024, 7.893, 23.455], [6.716, 6.233, 14.375], [6.595, 4.445, 19.923], [1.397, 7.892, 21.985], [5.2, 7.527, 16.163], [8.083, 4.391, 23.517], [5.087, 6.366, 18.45], [0.024, 4.387, 23.463], [1.886, 10.275, 17.126], [3.438, 1.974, 18.308], [9.919, 8.369, 16.253], [7.365, 0.87, 16.99], [7.661, 8.0, 17.602], [6.646, 7.886, 21.987], [1.076, 7.482, 15.443], [2.51, 2.643, 21.705], [5.884, 9.913, 16.525], [9.196, 4.918, 19.178], [3.202, 4.865, 15.569], [-0.014, 2.633, 21.507], [1.977, 2.846, 19.299], [7.765, 6.137, 21.695], [8.982, 7.348, 19.801], [5.231, 2.649, 21.506], [6.647, 0.891, 21.987], [2.51, 9.642, 21.694], [8.484, 9.143, 19.032], [5.273, 0.893, 23.454], [5.499, 8.386, 18.048], [1.875, 9.562, 18.936], [8.084, 7.884, 23.514], [8.51, 8.118, 14.962], [7.76, 2.643, 21.7], [2.834, 7.895, 23.512], [3.796, 9.054, 18.677], [3.981, 2.643, 23.091], [2.206, 6.169, 17.93], [1.395, 0.891, 21.987], [2.124, 1.886, 15.306], [2.834, 0.89, 23.513], [8.716, 2.359, 16.944], [-0.017, 9.642, 21.501], [5.274, 7.892, 23.458], [6.56, 8.504, 15.025], [1.486, 5.726, 16.154], [2.833, 4.394, 23.522], [3.982, 6.142, 23.091], [3.352, 6.035, 19.573], [5.233, 9.637, 21.498], [4.747, 2.158, 14.523], [1.406, 4.776, 19.933], [1.48, 0.874, 19.813], [-0.01, 6.136, 21.508], [7.387, 5.087, 17.293], [0.024, 0.886, 23.461], [7.757, 9.638, 21.705], [6.612, 8.017, 19.806], [0.394, 1.353, 16.495], [8.967, 7.766, 7.873], [7.137, 0.299, 18.951], [5.381, 5.373, 16.139], [6.584, 2.199, 11.471], [5.41, 2.721, 19.198], [2.455, 9.269, 14.009], [0.665, 3.188, 17.89], [5.702, 0.956, 13.094], [2.798, 3.327, 13.75], [1.798, 7.648, 19.95], [5.899, 2.207, 17.108], [5.562, 9.305, 13.593], [3.923, 1.098, 16.375], [0.59, 3.708, 13.022], [7.663, 0.329, 14.715], [10.153, 6.186, 17.194]]}, "run_times": ["melt and quench of 2 cells with the learned potential PET-MAD, 64 runs (162 atoms): 2,958 to 5,435 s each on 4 vCPUs (AMD EPYC, Intel Xeon).", "r²SCAN relaxation in VASP, 127 runs (162 atoms): 1,085 to 6,194 s each on 16 vCPUs (AMD EPYC, Intel Xeon).", "HSE06 single point in VASP, 4 runs (162 atoms): 1,265 to 1,934 s each on 16 vCPUs (AMD EPYC, Intel Xeon)."]}